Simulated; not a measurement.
{"formula": "Fe2Ni8As", "space_group": "C2/m", "property": "relaxed structure and formation energy", "method": {"name": "r²SCAN", "program": "dft", "known_error": "On magnetic metals in our tests, it missed measured formation enthalpies by 0.08 eV per atom and volumes by 2% on average. Its competing phases and elements may have used any of our builds. Put on one zero, their energies agreed within 0.13 meV per atom in nine of ten, but about one magnetic run in fifty ended in another state."}, "notes": ["A learned potential took the relaxation's first steps, and DFT finished it. No distortion of lower symmetry was looked for, except any that an order of spins or orbitals brings, so the crystal may be unstable against one.", "The hull is built from a list of measured and predicted phases of these elements, in the same method. Most of those were relaxed by a learned potential and then loosely by DFT, which in a few left the potential's cell as it was.", "In our tests the cohesive energies of 22 transition metals missed by 0.4 eV per atom on average, and a compound carries its elements' errors in proportion.", "The states at the Fermi level are averaged over about 0.1 eV.", "A label such as Ni1 counts that element's sites, in the structure's order.", "Our list of phases has no other structure of this formula, so none was compared.", "r²SCAN puts the magnetic metals Cr, Fe and Co too low in energy beside many of their compounds, so one that has been made can seem unstable, most of all where that element is among its competing phases. In our tests, the formation energies of CoSb, Co₂P, Zr₂Co, HfCo₂, FeGe, FeSi and Cr₃Si lay about 0.1 to 0.2 eV per atom above measured ones, but those of Pt's alloys with Cr or Fe (CrPt₃, FePt, FePt₃ and Fe₃Pt) lay about as far below.", "r²SCAN can give a metal moments that are too large, or that the real one lacks, and can choose the wrong order."], "structure": {"cell": {"a": 12.693, "b": 3.571, "c": 5.569, "beta": 105.09}, "sites": [["Fe", "4i", 0.2763, 0, 0.3547], ["Ni", "4i", 0.0923, 0, 0.4542], ["Ni", "4i", 0.1806, 0, 0.9108], ["Ni", "4i", 0.3573, 0, 0.8093], ["Ni", "4i", 0.455, 0, 0.2758], ["As", "2a", 0, 0, 0]], "relaxed_in": "r²SCAN", "before_relaxation": {"source": "a calculated one from the Alexandria database", "space_group": "C2/m", "cell": {"a": 12.821, "b": 3.585, "c": 5.603, "beta": 104.9}, "sites": [["Fe", "4i", 0.276, 0, 0.3569], ["Ni", "4i", 0.0928, 0, 0.4549], ["Ni", "4i", 0.1814, 0, 0.9101], ["Ni", "4i", 0.3573, 0, 0.8101], ["Ni", "4i", 0.4555, 0, 0.2737], ["As", "2a", 0, 0, 0]]}}, "values": {"formation_energy_eV_per_atom": -0.081, "energy_above_hull_meV_per_atom": 82, "cohesive_energy_eV_per_atom": 4.57, "band_gap_eV": 0.0, "states_at_fermi_level_per_eV_per_atom": 0.74, "unenhanced_sommerfeld_coefficient_mJ_per_K2_per_mol_of_atoms": 1.75, "density_g_per_cm3": 8.94, "volume_Å3_per_atom": 11.08, "magnetic_order": "ferromagnetic", "kind_of_order_is_decided_in_this_method": true, "net_moment_μB_per_formula_unit": 10.73, "dimensions_of_bonding": 3, "is_polar": false, "nearest_neighbours_Å": {"Fe–Ni": 2.42, "Ni–Ni": 2.45, "Ni–As": 2.47}, "neighbours": {"Fe": "10 Ni at 2.42 to 2.54 Å and 2 Fe at 2.61 Å [cuboctahedron]", "Ni1": "3 Fe (2 at 2.49 and 1 at 2.54 Å), 1 As at 2.50 Å and 8 Ni (3 at 2.50, 4 at 2.51 and 1 at 2.52 Å)", "Ni2": "8 Ni at 2.45 to 2.52 Å, 3 Fe (1 at 2.45 and 2 at 2.47 Å) and 1 As at 2.47 Å", "Ni3": "7 Ni at 2.45 to 2.57 Å, 3 Fe at 2.47 Å and 2 As at 2.57 Å", "Ni4": "1 Fe at 2.42 Å, 9 Ni at 2.46 to 2.57 Å and 2 As at 2.52 Å", "As": "12 Ni at 2.47 to 2.57 Å [AsNi₁₂ cuboctahedron]"}, "lowest_mixture_of_other_formulas": [{"formula": "FeNi3", "space_group": "Pm-3m", "share_of_atoms": 0.727, "formation_energy_eV_per_atom": -0.13, "structure_is_from": "the Materials Project"}, {"formula": "Ni12As5", "space_group": "I4/m", "share_of_atoms": 0.189, "formation_energy_eV_per_atom": -0.224, "structure_is_by_analogy": true}, {"formula": "Ni11As8", "space_group": "P4_12_12", "share_of_atoms": 0.084, "formation_energy_eV_per_atom": -0.309, "structure_is_from": "the Materials Project"}], "energy_above_that_mixture_meV_per_atom": 82}, "notes_on_the_results": {"notes": ["The formation energy is relative to ferromagnetic bcc Fe, ferromagnetic fcc Ni and black As (not its usual form)."]}, "run_times": {"relaxation_and_ground_state": ["The learned potential PET-OMat, first guess at the structure, which DFT may not use (11 atoms): 10 s on 4 vCPUs (AMD EPYC).", "r²SCAN single point, 2 runs (11 atoms): 13 s (80 k-points, spin-polarised) and 25 s (392 k-points, light settings) on 4 vCPUs (Intel Xeon).", "r²SCAN single point, 21 runs (spin-polarised): from 8 s (11 atoms, 432 k-points, light settings) to 1.8 min (22 atoms, 378 k-points) on 16 vCPUs, summing to 13 min.", "r²SCAN relaxation, 5 runs (spin-polarised): from 27 s (11 atoms, 336 k-points, 5 steps) to 1.9 min (22 atoms, 180 k-points, 6 steps) on 16 vCPUs, summing to 5.6 min.", "r²SCAN single point with band energies, 2 runs (11 atoms, 800 k-points, bands at 241 k-points, spin-polarised): 42 to 86 s each on 16 vCPUs.", "Together these used 5.6 vCPU-hours."]}}